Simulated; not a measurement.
{"formula": "La2WO6", "space_group": "Pmn2_1", "property": "point defect", "of": {"defect": "Cl on O's site", "site": ["O", "2a", 0, 0.4482, 0.5373]}, "method": {"name": "HSE06 supercell at one k-point, with the atoms held where r²SCAN left them after a search in PBEsol, and corrected for its size", "program": "VASP 6.6.1, with our DFT code for the band gap and the permittivities, and pydefect 0.10.1 for the correction", "known_error": "Twenty donors' levels were 0.13 eV from measured ones on average, but the eight deeper than 0.1 eV were 0.3 off and the worst 1.2."}, "notes": ["Only the nearest neighbours are listed, so longer bonds may be left out.", "In such a compound of W, HSE06's gap may be too wide as well as too narrow, and the levels' depths err with it.", "The remaining notes are on the crystal's structure and ground state.", "A real form can lie above another if it is made at high pressure or temperature. DFT can also misrank two forms, as r²SCAN puts rutile above anatase, and hcp Co above bcc.", "In a wide-gap oxide of Ti, V, Nb, Ta, Mo or W, the gap in r²SCAN is typically 0 to 15% below the measured edge of absorption, by our tests."], "caution": "Some of these results are doubtful; see the notes after them.", "structure": {"cell": {"a": 16.578, "b": 8.89, "c": 5.529}, "sites": [["La", "2a", 0, 0.0371, 0], ["La", "2a", 0, 0.7106, 0.4158], ["La", "4b", 0.1598, 0.0059, 0.5065], ["La", "4b", 0.1811, 0.3411, 0.0371], ["W", "2a", 0, 0.2492, 0.5205], ["W", "4b", 0.1682, 0.7299, 0.989], ["O", "2a", 0, 0.0077, 0.5414], ["O", "2a", 0, 0.4482, 0.5373], ["O", "4b", 0.0794, 0.2117, 0.2743], ["O", "4b", 0.0837, 0.2139, 0.7565], ["O", "4b", 0.0957, 0.874, 0.17], ["O", "4b", 0.0996, 0.7709, 0.7283], ["O", "4b", 0.1108, 0.5828, 0.1494], ["O", "4b", 0.2296, 0.572, 0.8593], ["O", "4b", 0.2416, 0.798, 0.231], ["O", "4b", 0.2449, 0.8608, 0.7701]], "relaxed_in": "r²SCAN", "starting_structure": "a measured one from the Crystallography Open Database"}, "values": {"host_band_gap_eV": 4.34, "stable_charges": [1, 0], "further_charges_may_be_stable": true, "transition_levels": [{"charges": "+1/0", "above_valence_band_eV": 3.48, "below_conduction_band_eV": 0.86}]}, "ground_state": {"method": "r²SCAN", "program": "our DFT code", "energy_above_hull_meV_per_atom": 7, "magnetic_order": "none"}, "notes_on_the_results": {"notes": ["Charges from +1 to −1 were calculated, in a supercell of 108 atoms whose images lie 10.5 Å apart. There, at one mean-value k-point, away from Γ, VASP relaxed eleven defect structures with PBEsol, and then, with r²SCAN, the best at each charge that the defect held. A relaxation stops, often at its first step in the second functional, once it is predicted to gain under 4 meV more in the first or 8 meV in the second, and that gain is counted. One that runs out of steps may have up to 50 meV left. The size correction (after Kumagai and Oba) uses a static permittivity of 18 to 25 by axis. Of three sites it is on the one that is lowest at a charge of +1, by 0.12 and 0.28 eV in PBEsol. Its other charges were started only there, and on another site its levels may differ. Of the ten sites that O has, only three were calculated.", "VASP then ran HSE06 on three of the defect's structures and on the perfect cell, with the atoms held. Those are the states that were stable in r²SCAN or might become so, and the hybrid hasn't tested any other charge. The valence-band top is the perfect cell's highest level, moved by r²SCAN's step from its k-point to the true top, and the gap of 4.3 eV is HSE06's by our DFT code. These values leave out spin–orbit coupling, which narrows the ground state's gap by 0.04 eV.", "As the Fermi level rises through the gap, the defect's charge goes from +1 to 0. (+1/0) lies 3.48 eV above the valence-band top and 0.86 eV below the conduction-band bottom. No negative state was found to be stable in the gap (but no starting structure put a second electron into the first one's distortion).", "Counting from the valence-band top, the study from r²SCAN's energies, in the same gap, has (+1/0) at 3.29 eV. That study's energy at a charge of 0 isn't plain r²SCAN's, whose self-interaction tends to spread a carrier. The trapped electron's energy is taken from its orbital, as calculated in the same structure without that carrier.", "At a charge of +1, it has 1 W at 2.48 Å, 1 La at 2.82 Å and 2 O at 2.87 Å, where O had 1 W at 1.77 Å, 1 La at 2.43 Å and 2 O at 2.78 Å, and lies 0.9 Å off the site. At a charge of 0, with one unpaired electron and 84% of the atoms' spin on one W, it has 1 W at 2.47 Å, 1 La at 2.81 Å and 2 O at 2.87 to 2.92 Å, where O had 1 W at 1.77 Å, 1 La at 2.43 Å and 2 O at 2.78 Å, and lies 0.9 Å off the site.", "With self-interaction taken out, the study in r²SCAN traps an electron 1.05 eV from the conduction-band bottom, at a charge of 0. Methods can differ by half an eV or more on such a carrier, even on one structure.", "At a charge of −1 the extra electrons spread widely from each of the search's usual starting structures that settled in PBEsol, whose conduction band lies too low. So three distorted starting structures were relaxed again at a k-point where that band lies 0.16 eV higher. None gave a settled structure with those electrons localised in the gap. A DX centre isn't ruled out.", "The remaining notes are on the crystal's structure and ground state.", "The crystal lies 7 meV per atom above another structure of this formula, one from the Materials Project in space group P2_12_12_1."]}, "run_times": {"this_property": ["Our DFT code, r²SCAN single point (54 atoms, 12 k-points): 43 s on 4 vCPUs (AMD EPYC).", "Our DFT code, HSE06 single point with band energies (54 atoms, 8 k-points, bands at 2 k-points): 6.3 min on 32 vCPUs (AMD EPYC).", "Our DFT code, r²SCAN single point with band energies (54 atoms, 30 k-points, bands at 4 k-points): 30 s on 16 vCPUs (AMD EPYC).", "Our DFT code, r²SCAN DFPT Γ-point phonons, permittivity and Born charges with their ground state (54 atoms, 12 k-points, further k-points of its own for the field's response): 8.0 min on 16 vCPUs (AMD EPYC).", "pydefect, finite-size charge corrections, 14 runs: 2 to 8 s each on 4 vCPUs (AMD EPYC), summing to 45 s.", "Its runs, timed or not, include those on the perfect crystal, and the semilocal search for the defect's structures."]}}